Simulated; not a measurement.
{"formula": "Rb3TeSe", "space_group": "P-6", "property": "relaxed structure and formation energy", "method": {"name": "r²SCAN+rVV10", "program": "dft"}, "notes": ["A learned potential took the relaxation's first steps, and DFT finished it. No distortion of lower symmetry was looked for, except any that an order of spins or orbitals brings, so the crystal may be unstable against one.", "The values with spin–orbit coupling rest on a further run, with no atom moved. All the others leave it out.", "The hull is built from a list of measured and predicted phases of these elements, in the same method. Most of those were relaxed by a learned potential and then loosely by DFT, which in a few left the potential's cell as it was.", "A label such as Rb1 counts that element's sites, in the structure's order.", "The formation energy is relative to bcc Rb, trigonal Te and trigonal Se.", "The gap in r²SCAN+rVV10 is typically 20 to 30% too narrow, by our tests."], "caution": "Some of these results are doubtful; see the notes after them.", "values": {"formation_energy_eV_per_atom": -1.18, "energy_above_hull_meV_per_atom": 2, "cohesive_energy_eV_per_atom": 2.72, "band_gap_eV": 1.28, "gap_is_direct": false, "least_direct_gap_eV": 1.74, "density_g_per_cm3": 3.72, "volume_Å3_per_atom": 41.29, "magnetic_order": "none", "formation_energy_with_spin_orbit_eV_per_atom": -1.177, "band_gap_with_spin_orbit_eV": 1.19, "least_direct_gap_with_spin_orbit_eV": 1.56, "dimensions_of_bonding": 3, "is_polar": false, "nearest_neighbours_Å": {"Se–Se": 2.41, "Rb–Se": 3.4, "Rb–Te": 3.66}, "neighbours": {"Rb1": "2 Se at 3.47 Å and 3 Te (1 at 3.72 and 2 at 3.79 Å) [distorted RbSe₂Te₃ square pyramid]", "Rb2": "2 Se at 3.40 Å and 3 Te (1 at 3.66 and 2 at 3.75 Å)", "Te1": "9 Rb (3 at 3.72 and 6 at 3.75 Å)", "Te2": "9 Rb (3 at 3.66 and 6 at 3.79 Å)", "Se": "1 Se at 2.41 Å and 6 Rb (3 at 3.40 and 3 at 3.47 Å)"}, "lowest_mixture_of_other_formulas": [{"formula": "Rb5Se3", "space_group": "I4/m", "share_of_atoms": 0.4, "formation_energy_eV_per_atom": -1.237, "structure_is_by_analogy": true}, {"formula": "Rb5Te3", "space_group": "I4/m", "share_of_atoms": 0.4, "formation_energy_eV_per_atom": -1.175, "structure_is_by_analogy": true}, {"formula": "Rb2TeSe", "space_group": "Pnma", "share_of_atoms": 0.2, "formation_energy_eV_per_atom": -1.082, "structure_is_from": "Alexandria"}], "energy_above_that_mixture_meV_per_atom": 2}, "structure": {"cell": {"a": 9.126, "c": 5.725}, "sites": [["Rb", "3j", 0.0375, 0.4254, 0], ["Rb", "3k", 0.2823, 0.2423, 0.5], ["Te", "1a", 0, 0, 0], ["Te", "1d", "1/3", "2/3", 0.5], ["Se", "2i", "2/3", "1/3", 0.2894]], "relaxed_in": "r²SCAN+rVV10", "before_relaxation": {"source": "a guess, made by putting other elements into another crystal's structure, and relaxing or resizing it with learned potentials", "space_group": "P-6", "cell": {"a": 9.246, "c": 5.699}, "sites": [["Rb", "3j", 0.0378, 0.4228, 0], ["Rb", "3k", 0.283, 0.2447, 0.5], ["Te", "1a", 0, 0, 0], ["Te", "1d", "1/3", "2/3", 0.5], ["Se", "2i", "2/3", "1/3", 0.2884]]}}, "notes_on_the_results": {"notes": ["Learned potentials relaxed some other structures of this formula and put them higher, and DFT didn't calculate them, so one may still be lower. The nearest is in space group P-1, and is estimated to lie about 40 meV per atom higher.", "The relaxed crystal is itself among the listed phases, one built by analogy with a form of Cs₃TeSe.", "No moments survive from a start with parallel spins.", "The band gap is indirect, from M to A. The least direct gap lies at H."], "on_the_method": {"known_error": "On compounds with a large volume per atom in our tests, it missed measured formation enthalpies by 0.06 eV per atom and volumes by 1.7% on average. Its competing phases and elements may have used any of our builds. Put on one zero, their energies agreed within 0.13 meV per atom in nine of ten, but about one magnetic run in fifty ended in another state."}}, "run_times": {"relaxation_and_ground_state": ["The learned potential PET-MAD, first guess at the structure, which DFT may not use (10 atoms): 11 s on 4 vCPUs (AMD EPYC).", "r²SCAN+rVV10 single point, 2 runs (10 atoms, 36 k-points): 6 s and 11 s (spin-polarised) on 4 vCPUs (AMD EPYC).", "r²SCAN+rVV10 relaxation (10 atoms, 36 k-points, 6 steps): 13 s on 4 vCPUs (AMD EPYC).", "r²SCAN+rVV10 relaxation (10 atoms, 112 k-points, 4 steps): 10 s on 16 vCPUs (Intel Xeon).", "r²SCAN+rVV10 single point with band energies, 2 runs (10 atoms, 36 k-points): 7 s (bands at 53 k-points) and 15 s (bands at 51 k-points) on 16 vCPUs.", "r²SCAN+rVV10 single point with band energies (10 atoms, 36 k-points, bands at 21 k-points): 10 s on 4 vCPUs (AMD EPYC).", "r²SCAN+rVV10+SOC single point with band energies (10 atoms, 36 k-points, bands at 10 k-points): 8 s on 16 vCPUs (AMD EPYC).", "Together these used 14 vCPU-minutes."]}}